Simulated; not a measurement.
{"formula": "Zr3PtP", "space_group": "Cmcm", "property": "optical response and colour of a metal", "method": {"name": "r²SCAN", "program": "dft", "known_error": "In our tests on 21 metals, its reflectance near 633 nm missed the measured one by 4 percentage points in the median, but by 19 to 28 in copper, TiN and AuAl₂, and in an earlier test by 38 in VN."}, "notes": ["The spectrum is that of independent particles, without local fields or spin–orbit coupling. The free electrons' damping isn't calculated, but taken as 0.1 eV. The transitions between bands are smeared by 0.1 eV, and their lifetimes, which would smooth peaks and dips, are left out.", "A reflectance is a flat surface's at normal incidence, and the colour is that of its mirror reflection in daylight. They and ε are means over polarisations. The film is free-standing and has that mean ε, and the sunlight is AM1.5G. The sphere is far smaller than the wavelength, and a value for a range is a mean over photon energy. The dip is the lowest clear local minimum from 390 to 750 nm, and its place is only rough.", "The lowest plasmon is taken as the first energy at which ε₁ rises through zero with an ε₂ under 2, or under 5 if that zero is sharp. The strongest peak of energy loss can lie far higher. Over 8 eV ε₁ often grazes zero, so the plasmon can be many eV wide, and another zero could have counted. Its energy hasn't been tested against measurement."], "values": {"unscreened_plasma_energy_of_free_electrons_eV": 2.97, "least_unscreened_plasma_energy_over_polarisations_eV": 2.14, "polarisation_of_plasmon_and_onset": "along a", "lowest_plasmon_eV": 16.66, "interband_onset_eV": null, "reflectance_percent": {"450 nm": 41, "550 nm": 54, "633 nm": 60, "650 nm": 60}, "permittivity_at_633_nm": {"ε1": -5.4, "ε2": 21}, "dip_in_reflectance": {"wavelength_nm": 410, "reflectance_percent": 37}, "interband_ε2": {"0.5 eV": 54, "0.75 eV": 50, "1 eV": 37, "1.25 eV": 34, "1.5 eV": 31, "2 eV": 20, "3 eV": 9.5, "5 eV": 10}, "plasmonic_quality_−ε1/ε2_at_633_nm": 0.26, "colour_CIELAB": {"L*": 79, "a*": 2, "b*": 13, "C*": 13}, "sunlight_absorbed_by_an_opaque_piece_percent": 43, "daylight_through_a_10_nm_film_percent": 29, "width_of_hyperbolic_range_eV": 0.0, "absorption_of_a_small_sphere_in_water_um2_per_um3": {"400 to 700 nm": 19, "700 to 1350 nm": 4.3}, "mean_interband_ε2_from_800_to_2500_nm": 40}, "structure": {"cell": {"a": 3.605, "b": 11.742, "c": 9.564}, "sites": [["Zr", "4c", 0, 0.0719, 0.25], ["Zr", "8f", 0, 0.3547, 0.0702], ["Pt", "4c", 0, 0.7482, 0.25], ["P", "4a", 0, 0, 0]], "relaxed_in": "r²SCAN", "starting_structure": "a calculated one from the Open Quantum Materials Database"}, "ground_state": {"method": "r²SCAN", "program": "dft", "energy_above_hull_meV_per_atom": 83, "magnetic_order": "none"}, "notes_on_the_results": {"notes": ["The free electrons' plasma energy is 2.97 eV (3.8 along a, 2.7 along b and 2.1 along c). The plasmon is given for light polarised along a, where the crystal conducts best. That polarisation's ε₁ first rises through zero at 2.82 eV, but with an ε₂ of 11 that is too damped to count as a plasmon. The lowest zero that is sharp, or has little loss, is the plasmon at 16.66 eV.", "Up to 8 eV, the mean ε₂ of the transitions between bands has a local peak of 13 at 4.2 eV. For light polarised along a, the ε₂ of the transitions between bands is already over 1 at 0.3 eV, the lowest energy that is looked at, so no onset is given. A clear window, in which it stays under 1 just above the plasmon, is looked for only where the plasmon lies under 5 eV.", "At 633 nm, by axis, ε is −9.7 + 21i along a, −6.9 + 20i along b and 0.24 + 22i along c. Depending on the polarisation, it reflects 65% along a, 61% along b and 55% along c, a contrast of 10 points.", "Between 0.5 and 5 eV, a small sphere of it in water absorbs with its most prominent peak at 2.76 eV, where its cross-section for each volume is 26 μm² per μm³ and ε is 0.17 + 8.6i for the polarisation that absorbs most. By 5 eV that cross-section has risen further, to 47. The sphere's plasmon needs ε₁ near −3.5 and a small ε₂.", "From 4.20 eV to 5.60 eV, ε₁ is negative for one polarisation and positive for another, and that is the widest of several such stretches. But to count as hyperbolic it has to be larger in size than ε₂ in both, and no such range is 0.05 eV wide. Within that stretch it comes nearest at 4.81 eV, where ε is −3.3 + 11i along a, 0.39 + 10i along b and 2.8 + 9.5i along c."]}, "run_times": {"this_property": ["r²SCAN single point with independent-particle optics (10 atoms, 288 k-points, 144-point k-mesh for the optics, 160 bands, k·p interpolation between the k-points): 2.7 min on 4 vCPUs (Intel Xeon)."]}}